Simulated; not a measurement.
{"formula": "In3GaO6", "space_group": "Ia-3", "property": "Seebeck coefficient against doping and temperature", "of": {"carriers": "holes"}, "method": {"name": "Boltzmann equation at a constant relaxation time, on r²SCAN's bands with spin–orbit coupling", "program": "The DFT code and BoltzTraP2 26.3.1"}, "notes": ["BoltzTraP2 interpolated the bands from 54 k-points that symmetry leaves distinct, and misses further points near the edges by about 2 meV.", "Each mass is that of one parabolic band with as many holes and the same conductivity or Seebeck coefficient.", "While one sign of carrier conducts, the coefficient depends on how the relaxation time changes with energy, and not on its length. The second set of values has scattering in proportion to the density of states, which in doped crystals missed measurements by more, nearly always falling short, and sometimes had the wrong sign.", "Doping only moves the Fermi level in the static crystal's bands, which is crude at 10²¹ per cm³. Phonon drag and polarons are left out, and whether the crystal can be so doped or so heated isn't calculated.", "The remaining notes are on the crystal's structure and ground state.", "The gap of an oxide of Zn, Cd, In or tetravalent Sn in r²SCAN is often half the real one."], "caution": "Some of these results are doubtful; see the notes after them.", "structure": {"cell": {"a": 9.935}, "sites": [["In", "24d", 0.2864, 0, 0.25], ["Ga", "8a", 0, 0, 0], ["O", "48e", 0.0868, 0.1331, 0.6291]], "relaxed_in": "r²SCAN", "starting_structure": "an ordered model of a disordered alloy, made by putting other elements into a structure from the Materials Project or the Crystallography Open Database and relaxing it with the learned potential PET-OMat"}, "values": {"net_doping_per_cm3": [1e+18, 1e+19, 1e+20, 1e+21], "seebeck_coefficient_microvolt_per_K": {"300 K": [775, 576, 378, 183], "600 K": [838, 640, 441, 244], "900 K": [870, 672, 474, 276]}, "seebeck_coefficient_with_scattering_by_density_of_states_microvolt_per_K": {"300 K": [732, 534, 336, 144], "600 K": [808, 610, 412, 216], "900 K": [645, 655, 458, 262]}, "conductivity_over_relaxation_time_1e18_per_ohm_m_s": {"300 K": [0.0057, 0.057, 0.57, 5.2], "600 K": [0.0036, 0.036, 0.35, 3.3], "900 K": [0.0026, 0.026, 0.26, 2.5]}, "fermi_level_below_the_valence_band_top_eV": {"300 K": [-0.18, -0.12, -0.06, 0.01], "600 K": [-0.42, -0.3, -0.18, -0.05], "900 K": [-0.67, -0.49, -0.31, -0.13]}, "conductivity_mass_in_electron_masses": {"300 K": [4.9, 4.9, 5.0, 5.4], "600 K": [7.9, 7.9, 8.0, 8.4], "900 K": [11, 11, 11, 12]}, "seebeck_mass_in_electron_masses": {"300 K": [8.8, 8.8, 8.8, 8.3], "600 K": [7.2, 7.2, 7.2, 6.9], "900 K": [6.2, 6.2, 6.2, 6.0]}, "highest_power_factor_over_relaxation_time_1e10_W_per_m_K2_s": {"300 K": 17, "600 K": 20, "900 K": 19}, "doping_at_that_power_factor_per_cm3": {"300 K": 1e+21, "600 K": 1e+21, "900 K": 1e+21}, "seebeck_coefficient_at_that_power_factor_microvolt_per_K": {"300 K": 183, "600 K": 244, "900 K": 276}, "gap_of_these_bands_eV": 1.78}, "ground_state": {"method": "r²SCAN", "program": "dft", "energy_above_hull_meV_per_atom": 39, "magnetic_order": "none"}, "notes_on_the_results": {"notes": ["The bands have a gap of 1.78 eV, against a gap of 1.78 eV without spin–orbit coupling.", "Within 0.3 eV of their top, the valence bands have maxima at a point near k = (0.32, 0.02, 0) (one valley), at a point near k = (0.28, 0, 0.18) (one valley, 0.03 eV lower), at H (one valley, 0.04 eV lower), at a point near k = (0.27, 0, 0.2) (12 valleys, 0.11 eV lower) and further off at other points. Here k is in the reciprocal axes of the conventional cell. Valleys with a barrier of under 15 meV between them count as one.", "At 900 K and light doping, the undoped crystal's own electrons and holes shrink the second set's values, which then hang on the gap.", "The highest power factor is sought among the dopings of 10¹⁷ to 10²¹ per cm³ that give the coefficient the carriers' own sign, and leave the Fermi level within 0.5 eV of the gap. At 300, 600 and 900 K it is still rising at one of those limits.", "The remaining notes are on the crystal's structure and ground state.", "Another structure of this formula, one from Alexandria in space group R-3, lies 19 meV per atom below the crystal."], "on_the_method": {"known_error": "In our only tests with gaps over 1 eV in r²SCAN, on three oxides and TiCoSb, whose gaps reach 2.2 eV, it fell short of all 14 measured coefficients, typically by a third."}}, "run_times": {"this_property": ["r²SCAN+SOC single point with band energies, 3 runs (40 atoms, 3×3×3 k-mesh): from 23 s (bands at 11 k-points) to 73 s (bands at 52 k-points) on 16 vCPUs (AMD EPYC), summing to 2.0 min.", "BoltzTraP2, band interpolation and Boltzmann transport (40 atoms, 25 bands, 54 irreducible k-points): 7 s on 4 vCPUs (AMD EPYC).", "BoltzTraP2, band interpolation and search for valleys (40 atoms, 25 bands, 54 irreducible k-points): 3 s on 4 vCPUs (AMD EPYC).", "Together these used 33 vCPU-minutes."]}}